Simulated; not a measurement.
{"formula": "CaB3O3(OH)5·4H2O", "space_group": "P2_1/c", "property": "the elastic constants, and the bulk, shear and Young's moduli", "method": {"name": "small strains, starting from the crystal as relaxed in LDA", "program": "our DFT code", "run_in": "LDA", "as_run": ["Our DFT code strained the relaxed crystal, in LDA."], "in_general": "The cell is strained slightly along each independent direction, its atoms are relaxed, and the elastic constants are read from the stresses, in the ground state's own method and magnetic order. The moduli are Hill's means for a dense polycrystal at 0 K. They say how a perfect crystal gives at first, and nothing of when it yields or breaks. Our DFT code, VASP or ABINIT gives the forces and stresses, and our own scripts fit the constants to them. Outside our DFT code they also relax the atoms, and they correct VASP's stress for its cutoff.", "caveats": ["The moduli of chains, molecules or separate atoms can depend strongly on how dispersion forces are treated. In our tests on seven such crystals, rVV10 multiplied r²SCAN's bulk modulus by 1.0 to 2.1, most in a noble gas and least in those with hydrogen bonds."]}, "notes": ["Our DFT code strained the relaxed crystal, in LDA.", "The moduli of chains, molecules or separate atoms can depend strongly on how dispersion forces are treated. In our tests on seven such crystals, rVV10 multiplied r²SCAN's bulk modulus by 1.0 to 2.1, most in a noble gas and least in those with hydrogen bonds."], "values": {"bulk_modulus_in_GPa": 47, "shear_modulus_in_GPa": 24, "Young's_modulus_in_GPa": 62}, "structure": {"cell": {"a": 7.988, "b": 11.686, "c": 10.24, "beta": 114.84}, "sites": [["Ca", "4e", 0.1698, 0.1302, 0.0362], ["H", "4e", 0.0283, 0.711, 0.7923], ["H", "4e", 0.1797, 0.7258, 0.0183], ["H", "4e", 0.2397, -0.0359, 0.4644], ["H", "4e", 0.1751, 0.1191, 0.5848], ["H", "4e", 0.3054, 0.089, 0.3357], ["H", "4e", 0.3363, 0.611, 0.6517], ["H", "4e", 0.3312, 0.606, 0.8348], ["H", "4e", 0.3772, 0.1657, 0.6068], ["H", "4e", 0.2753, 0.1187, 0.8211], ["H", "4e", 0.3516, 0.7419, 0.815], ["H", "4e", 0.3651, 0.2258, 0.3433], ["H", "4e", 0.4437, 0.625, 0.1578], ["H", "4e", 0.5076, 0.6078, 0.5703], ["B", "4e", 0.022, 0.5381, 0.7591], ["B", "4e", 0.1773, 0.6122, 0.4278], ["B", "4e", 0.2207, 0.5745, 0.2051], ["O", "4e", -0.0018, 0.6556, 0.7112], ["O", "4e", 0.0251, 0.5317, 0.3681], ["O", "4e", 0.1012, 0.015, 0.6687], ["O", "4e", 0.0949, 0.7176, 0.45], ["O", "4e", 0.2136, 0.5152, 0.8617], ["O", "4e", 0.2396, 0.1797, 0.5556], ["O", "4e", 0.2638, 0.6347, 0.3279], ["O", "4e", 0.3005, 0.6022, 0.1136], ["O", "4e", 0.318, 0.5654, 0.5617], ["O", "4e", 0.3665, 0.1494, 0.2954], ["O", "4e", 0.3711, 0.1492, 0.9114], ["O", "4e", 0.4047, 0.6654, 0.8061]], "relaxed_in": "LDA", "starting_structure": "one from the Crystallography Open Database (Clark, Acta Crystallographica, 1959, doi:10.1107/S0365110X59000457), to which we added H by geometry"}, "notes_on_the_results": {"notes": ["Elastic constants in GPa (atoms relaxed under strains of about 1%, x along a and y in the plane of a and b): C₁₁ = 89.2, C₁₂ = 27.7, C₁₃ = 30.7, C₂₂ = 84.3, C₂₃ = 31.2, C₃₃ = 79.3, C₄₄ = 30.5, C₅₅ = 18.8, C₆₆ = 22.6, C₁₅ = 0.5, C₂₅ = −3.0, C₃₅ = −11.8, C₄₆ = −4.6.", "A polycrystal, by Hill's mean: bulk modulus 47.2 GPa, shear modulus 24.1 GPa, Young's modulus 61.9 GPa, Poisson's ratio 0.28."]}, "run_times": {"this_calculation": ["Our DFT code, LDA relaxation in a fixed cell for the elastic constants, 9 runs (116 atoms, 24 k-points): from 43 s (1 step) to 3.9 min (8 steps) on 16 vCPUs (Intel Xeon), summing to 20 min."]}}